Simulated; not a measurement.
{"formula": "Mn3Sn", "space_group": "P6_3/mmc", "property": "the elastic constants, and the bulk, shear and Young's moduli", "method": {"name": "small strains, starting from the crystal as relaxed in BEEF-vdW", "program": "VASP 6.6.1", "run_in": "BEEF-vdW", "as_run": ["VASP strained the relaxed crystal, in BEEF-vdW."], "in_general": "The cell is strained slightly along each independent direction, its atoms are relaxed, and the elastic constants are read from the stresses, in the ground state's own method and magnetic order. The moduli are Hill's means for a dense polycrystal at 0 K. They say how a perfect crystal gives at first, and nothing of when it yields or breaks. Our DFT code, VASP or ABINIT gives the forces and stresses, and our own scripts fit the constants to them. Outside our DFT code they also relax the atoms, and they correct VASP's stress for its cutoff.", "caveats": ["Real crystals have a little extra Mn on the Sn sites. This is the ideal Mn₃Sn."]}, "notes": ["VASP strained the relaxed crystal, in BEEF-vdW."], "values": {"bulk_modulus_in_GPa": 71, "shear_modulus_in_GPa": 53, "Young's_modulus_in_GPa": 128}, "structure": {"cell": {"a": 5.598, "c": 4.512}, "sites": [["Mn", "6h", 0.8432, 0.6864, 0.25], ["Sn", "2c", "1/3", "2/3", 0.25]], "relaxed_in": "BEEF-vdW", "starting_structure": "a measured one from the Crystallography Open Database"}, "notes_on_the_results": {"notes": ["Elastic constants in GPa (atoms relaxed under strains of about 2%, x along a and y in the plane of a and b, averaged over magnetic domains): C₁₁ = 159, C₁₂ = 48.9, C₁₃ = 26.0, C₃₃ = 125, C₄₄ = 49.5.", "A polycrystal, by Hill's mean: bulk modulus 70.6 GPa, shear modulus 53.4 GPa, Young's modulus 128 GPa, Poisson's ratio 0.20."], "on_the_method": {"caveats": ["Its ground state is ferrimagnetic by opposed spins, unequal in size or number, on sites that are all alike in the starting structure."]}}, "run_times": {"this_calculation": ["The learned potential PET-OMat, finite-difference Hessian to precondition DFT's relaxation, 7 runs (8 atoms): 9 to 11 s each on 4 vCPUs (Intel Xeon), summing to 70 s.", "VASP, BEEF-vdW relaxation in a fixed cell for the elastic constants, 7 runs (8 atoms, 2,160 k-points, spin-polarised): from 64 min (3 steps) to 5.7 h (7 steps) on 16 vCPUs (AMD EPYC), summing to 29 h.", "Together these used 467 vCPU-hours."]}}